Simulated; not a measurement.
{"formula": "KCeS2", "space_group": "R-3m", "property": "surface energy and band edges", "of": {"face": "(0 0 0 1)", "termination": "half a plane of K, with S at 2.10 Å beneath it as cut"}, "method": {"name": "r²SCAN+rVV10 on a slab", "program": "dft"}, "notes": ["The cut leaves half of one plane on each side, and a face that ends in a whole plane can have very different values.", "The cut breaks 19.5 K–S (3.22 Å) bonds per nm², for the two new faces together.", "The slab is bare and stoichiometric. A learned potential (PET-OMat) chose its cut and starting positions, from which r²SCAN+rVV10 relaxed it.", "The remaining notes are on the crystal's structure and ground state.", "r²SCAN leaves the 4f electron of trivalent Ce at the Fermi level, which can make an insulator a metal. A partly filled 4f shell has several states in r²SCAN, and a calculation can end in one that is up to 0.1 eV per atom above the lowest.", "r²SCAN+rVV10 can choose the wrong magnetic order, or give one to a crystal that really has none."], "caution": "Some of these results are doubtful; see the notes after them.", "structure": {"cell": {"a": 4.219, "c": 21.747}, "sites": [["K", "3a", 0, 0, 0], ["Ce", "3b", 0, 0, 0.5], ["S", "6c", 0, 0, 0.2368]], "relaxed_in": "r²SCAN+rVV10", "starting_structure": "a calculated one from the Materials Project", "slab": {"atoms": 16, "thickness_A": 14.5, "surface_cell": {"a": 4.22, "b": 7.31, "gamma": 90.0}}}, "values": {"surface_energy_J_per_m2": null, "ionisation_energy_eV": null, "electron_affinity_eV": null}, "ground_state": {"method": "r²SCAN+rVV10", "program": "dft", "energy_above_hull_meV_per_atom": 0, "magnetic_order": "ferromagnetic", "kind_of_order_is_decided_in_this_method": false}, "notes_on_the_results": {"notes": ["Those differ slightly, which adds to the error of any difference between the runs, and can by itself fail a check.", "The slab, or the cell that it's set against, may not have kept the crystal's state of spins and orbitals, since the slab has under a quarter of that cell's gap. So its figures are unreliable, and none is given as a value.", "The remaining notes are on the crystal's structure and ground state.", "The magnetic order is undecided, since the lowest states are too close to rank with confidence.", "The gap depends on the order: in r²SCAN+rVV10 and on the same k-points, another state, with opposed spins and no net moment, has a gap that is 0.07 eV wider.", "Beside the open 4f shell of trivalent Ce, the gap in r²SCAN+rVV10 usually opens at the 4f levels, and one of this size was typically a third of HSE06's in our tests."], "on_the_method": {"known_error": "None applies, since it gives no value."}}, "run_times": {"this_property": ["The learned potential PET-OMat, first guess at the structure, which DFT may not use (4 atoms): 7 s on 4 vCPUs (AMD EPYC).", "The learned potential PET-OMat, screening and relaxations of candidate slabs, 3 runs (at most 96 atoms): from 22 s (1 face) to 1.8 min (13 faces) on 16 vCPUs, summing to 2.6 min.", "r²SCAN+rVV10 relaxation in a fixed cell, 4 runs (spin-polarised, cell with vacuum): from 4.6 min (16 atoms, 45 k-points, 4 steps) to 9.0 min (28 atoms, 18 k-points, 4 steps) on 16 vCPUs, summing to 30 min.", "r²SCAN+rVV10 single point, 4 runs (spin-polarised, cell with vacuum): from 3.0 min (20 atoms, 8 k-points) to 11 min (20 atoms, 28 k-points) on 16 vCPUs (AMD EPYC), summing to 27 min.", "r²SCAN+rVV10 single point (4 atoms, 336 k-points, spin-polarised): 28 s on 4 vCPUs (AMD EPYC).", "r²SCAN+rVV10 single point, 5 runs (spin-polarised): from 16 s (8 atoms, 160 k-points) to 1.7 min (48 atoms, 16 k-points, cell with vacuum) on 16 vCPUs (AMD EPYC), summing to 4.2 min.", "r²SCAN+rVV10 single point with band energies (28 atoms, 28 k-points, bands at 26 k-points, spin-polarised, cell with vacuum): 6.2 min on 16 vCPUs (AMD EPYC).", "r²SCAN+rVV10 single point with band energies, 2 runs (4 atoms, bands at 1 k-point, spin-polarised): 18 s (64 k-points) and 22 s (196 k-points) on 4 vCPUs (AMD EPYC).", "HSE06 single point with band energies (4 atoms, 64 k-points, bands at 1 k-point, spin-polarised): 27 s on 16 vCPUs (AMD EPYC).", "HSE06 single point, with its SCF unconverged, 4 runs (spin-polarised, cell with vacuum): from 2.2 min (20 atoms, 8 k-points) to 8.7 min (32 atoms, 6 k-points) on 16 vCPUs (AMD EPYC), summing to 21 min.", "r²SCAN+rVV10 relaxation in a fixed cell, 2 runs (9 k-points, spin-polarised, cell with vacuum, 4 steps): 69 s (32 atoms) and 95 s (48 atoms) on 16 vCPUs (AMD EPYC).", "r²SCAN+rVV10 single point with band energies (48 atoms, 16 k-points, bands at 20 k-points, spin-polarised, cell with vacuum): 2.2 min on 16 vCPUs (AMD EPYC).", "Together these used 26 vCPU-hours.", "These runs were for 3 cuts of its faces together."]}}